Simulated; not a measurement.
{"formula": "TlPm(SeO3)2", "space_group": "C2/c", "property": "refractive index and optical absorption", "method": {"name": "r²SCAN by independent particles, moved to HSE06's gap, without excitons, local fields, phonons or spin–orbit coupling", "program": "our DFT code", "known_error": "We have no test with 4f electrons held in the core, and in our tests on 54 other crystals with direct gaps over 1.2 eV, it missed the refractive index measured below the gap by 3% on average."}, "notes": ["Local fields, which are strong in a molecule or a molecular ion, would lower the index most along its bonds, and can halve the birefringence. If p, d or f levels of Tl form a band edge, spin–orbit coupling mixes them, which can brighten a weak or forbidden transition, though not one that parity forbids, and can shrink the spread between polarisations. The 4f electrons of Pm are held in the core, so every transition from or to them is missing, and the real crystal can absorb light below these onsets.", "Coordinates of k are in the reciprocal axes of the conventional cell.", "The remaining notes are on the crystal's structure and ground state.", "Pm is calculated as trivalent, with its 4f electrons held in the core, so their moment and levels are left out. Its PAW file is pslibrary's, regenerated with an added f projector that was set by agreement with VASP.", "The gap in r²SCAN is usually too narrow, but the 4f levels that are left out, above all Pr's and Tb's, can really lie inside a wide gap, and make the real one narrower still.", "The ground state's values with spin–orbit coupling are our DFT code's without it, plus the changes that VASP finds in r²SCAN, since our DFT code can't add it with our PAW files that hold 4f electrons in the core."], "caution": "Some of these results are doubtful; see the notes after them.", "values": {"refractive_index_at_long_wavelengths": 1.94, "electronic_permittivity": 3.77, "refractive_index_at_589_nm": 1.99, "refractive_index_at_589_nm_by_polarisation": {"at 22° from c": 1.91, "at 41° from a": 2.0, "along b": 2.04}, "birefringence_at_long_wavelengths": 0.115, "birefringence_at_589_nm": 0.125, "abbe_number": 30, "onset_of_direct_absorption_at_1_per_μm_eV": 4.86, "onset_above_band_gap_eV": 0.05, "onset_of_direct_absorption_at_10_per_μm_eV": 5.24, "direct_absorption_at_589_nm_per_μm": 0, "efficiency_of_an_ideal_solar_cell_0.5_μm_thick_by_direct_absorption_percent": 0.0}, "structure": {"cell": {"a": 8.67, "b": 10.62, "c": 7.747, "beta": 108.55}, "sites": [["Tl", "4e", 0, 0.1593, 0.25], ["Pm", "4e", 0, 0.5532, 0.25], ["Se", "8f", 0.2062, 0.1253, 0.801], ["O", "8f", 0.09, 0.3882, 0.0693], ["O", "8f", 0.1873, 0.2795, 0.746], ["O", "8f", 0.2289, 0.0523, 0.6165]], "relaxed_in": "r²SCAN", "starting_structure": "a calculated one from the Alexandria database"}, "ground_state": {"method": "r²SCAN", "program": "our DFT code", "energy_above_hull_meV_per_atom": 7, "magnetic_order_without_4f_moments": "none"}, "notes_on_the_results": {"notes": ["Every transition is moved up by 0.79 eV, which makes the least direct gap 4.83 eV, as in HSE06. The band gap in HSE06 is 4.81 eV, and without phonons nothing is absorbed between the two.", "The transition across r²SCAN's least direct gap, at a point near k = (0.32, 0, −0.33), is weak: its Kane energy 2|p|²/m is 0.41 eV, as a mean over polarisations. The first transition at that point whose mean Kane energy is 1 eV or more lies 1.11 eV higher.", "Some polarisation reaches 1 per μm at 4.83 eV, and at 5.17 eV all of them do, a spread of 0.34 eV. The first polarisation lies at 37° from a and the last at 33° from c, 76° apart.", "Up to 12 eV, the mean ε₂, smoothed by 0.1 eV, has peaks of 4.6 at 7.0 eV and 4.9 at 8.8 eV.", "Spin–orbit coupling, which is left out, narrows the least direct gap by an estimated 0.08 eV, and may move the onsets by as much.", "The onsets share the error of HSE06's gap. In our tests on crystals other than halides to which it gave 4 to 6 eV, HSE06 missed 14 measured band gaps by 0.4 eV on average, nearly always too narrow, and 28 edges of absorption by as much, either way."]}, "run_times": {"this_property": ["Our DFT code, HSE06 single point with band energies (20 atoms, 18 k-points, bands at 7 k-points): 77 s on 16 vCPUs (AMD EPYC).", "Our DFT code, r²SCAN single point with independent-particle optics (20 atoms, 48 k-points, 171 bands, k·p interpolation between the k-points): 2.5 min on 4 vCPUs (Intel Xeon).", "Our DFT code, r²SCAN single point with independent-particle optics (20 atoms, 48 k-points, 1 k-point for the optics, 48 empty bands): 64 s on 4 vCPUs (Intel Xeon).", "Together these used 35 vCPU-minutes."]}}